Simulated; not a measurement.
{"formula": "LaTaO4", "space_group": "P2_1/c", "property": "point defect", "of": {"defect": "F on O's site", "site": ["O", "4e", 0.1649, -0.01, 0.1368]}, "method": {"name": "HSE06 supercell at one k-point, with the atoms held where r²SCAN left them after a search in PBEsol, and corrected for its size", "program": "VASP 6.6.1, with our DFT code for the band gap and the permittivities, and pydefect 0.10.1 for the correction", "known_error": "Twenty donors' levels were 0.13 eV from measured ones on average, but the eight deeper than 0.1 eV were 0.3 off and the worst 1.2."}, "notes": ["Only the nearest neighbours are listed, so longer bonds may be left out.", "A shallow level's depth isn't the hybrid's own, since the model takes its mass and permittivity from the study in r²SCAN. In such a compound of Ta, HSE06's gap may be too wide as well as too narrow, and the levels' depths err with it.", "The remaining notes are on the crystal's structure and ground state.", "In a wide-gap oxide of Ti, V, Nb, Ta, Mo or W, the gap in r²SCAN is typically 0 to 15% below the measured edge of absorption, by our tests."], "caution": "Some of these results are doubtful; see the notes after them.", "values": {"host_band_gap_eV": 5.03, "stable_charges": [1, 0], "further_charges_may_be_stable": true, "transition_levels": [{"charges": "+1/0", "above_valence_band_eV": 5.03, "below_conduction_band_eV": 0.0, "kind": "shallow donor"}]}, "structure": {"cell": {"a": 7.67, "b": 5.576, "c": 7.822, "beta": 101.4}, "sites": [["La", "4e", 0.1552, 0.2275, 0.4027], ["Ta", "4e", 0.3329, 0.7344, 0.197], ["O", "4e", 0.1183, 0.5171, 0.1686], ["O", "4e", 0.1649, -0.01, 0.1368], ["O", "4e", 0.332, 0.6662, 0.9479], ["O", "4e", 0.4474, 0.083, 0.7894]], "relaxed_in": "r²SCAN", "starting_structure": "a measured one from the Crystallography Open Database"}, "ground_state": {"method": "r²SCAN", "program": "our DFT code", "energy_above_hull_meV_per_atom": 0, "magnetic_order": "none"}, "notes_on_the_results": {"notes": ["Charges from +1 to −1 were calculated, in a supercell of 48 atoms whose images lie 9.5 Å apart. There, at one mean-value k-point, away from Γ, VASP relaxed eleven defect structures with PBEsol, and then, with r²SCAN, the best at each charge that the defect held. A relaxation stops, often at its first step in the second functional, once it is predicted to gain under 4 meV more in the first or 8 meV in the second, and that gain is counted. One that runs out of steps may have up to 50 meV left. The size correction (after Kumagai and Oba) uses a static permittivity of 28 to 120 by axis. Of three sites it is on the one that is lowest at a charge of +1, by 0.12 and 0.21 eV in PBEsol. Its other charges were started only there, and on another site its levels may differ. Of the four sites that O has, only three were calculated.", "VASP then ran HSE06 on two of the defect's structures and on the perfect cell, with the atoms held. Those are the states that were stable in r²SCAN or might become so, and the hybrid hasn't tested any other charge. The valence-band top is the perfect cell's highest level, moved by r²SCAN's step from its k-point to the true top, and the gap of 5.0 eV is HSE06's by our DFT code. These values leave out spin–orbit coupling, which narrows the ground state's gap by 0.05 eV.", "As the Fermi level rises through the gap, the defect's charge goes from +1 to 0. (+1/0) is shallow: no deeper state of its electron was found, and a hydrogen-like model with a calculated band mass of 1 free-electron masses binds it by under 0.01 eV. No negative state was found to be stable in the gap (but no starting structure put a second electron into the first one's distortion).", "Counting from the valence-band top, the study from r²SCAN's energies, in the same gap, has (+1/0) at 4.82 eV. That study's energy at a charge of 0 isn't plain r²SCAN's, whose self-interaction tends to spread a carrier. The trapped electron's energy is taken from its orbital, as calculated in the same structure without that carrier.", "At a charge of +1, it has 1 Ta at 2.13 Å and 2 La at 2.43 to 2.56 Å, where O had 1 Ta at 1.92 Å and 2 La at 2.41 to 2.48 Å.", "At a charge of −1 the extra electrons spread widely from each of the search's usual starting structures that settled in PBEsol, whose conduction band lies too low. So three distorted starting structures were relaxed again at a k-point where that band lies 0.24 eV higher. None gave a settled structure with those electrons localised in the gap. A DX centre isn't ruled out."]}, "run_times": {"this_property": ["Our DFT code, r²SCAN single point (24 atoms, 32 k-points): 9 s on 4 vCPUs (AMD EPYC 9R45).", "Our DFT code, HSE06 single point with band energies (24 atoms, 18 k-points, bands at 5 k-points): 2.4 min on 16 vCPUs (AMD EPYC).", "Our DFT code, r²SCAN single point with band energies (24 atoms, 54 k-points, bands at 4 k-points): 18 s on 4 vCPUs (Intel Xeon Platinum 8488C).", "Our DFT code, r²SCAN DFPT Γ-point phonons, permittivity and Born charges with their ground state (24 atoms, 32 k-points, further k-points of its own for the field's response): 7.3 min on 4 vCPUs (Intel Xeon Platinum 8488C).", "Our DFT code, r²SCAN DFPT Γ-point phonons with their ground state (24 atoms, 120 k-points): 90 s on 16 vCPUs (AMD EPYC).", "pydefect, finite-size charge corrections, 14 runs: 2 to 3 s each on 4 vCPUs (AMD EPYC), summing to 33 s.", "Its runs, timed or not, include those on the perfect crystal, and the semilocal search for the defect's structures."]}}